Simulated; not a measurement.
{"material": "In(101) on Ta-ended TaN(10−12) (tungsten carbide structure)", "family": "metal films on conducting carbides and nitrides", "design": {"metal": "In(101)", "substrate": "theta-TaN(10-12):Ta"}, "interface": "In(101) on Ta-ended TaN(10−12) (tungsten carbide structure)", "metal_structure": "body-centred tetragonal", "model": "A clean film on a clean face, at 0 K. It is strained to a common cell with at least six of its atoms to a layer, and never to a smaller one or a multiple of that, even where the two lattices match, so it usually meets the face at many different sites. The work of adhesion is the work to part them, or twice the metal's surface energy if that is less. The contact angle follows from it by the Young–Dupré equation.", "method": "r²SCAN+rVV10 with PAW at 450 eV, in the DFT code. The learned potential PET-MAD searched for the face's reconstruction and the film's placing, and DFT relaxed the lowest that it found, with the ceramic's lower half held and the film's outer layers rigid. There is no dipole correction. Each material's crystal and surface energy, and an insulator's band edges, were calculated once beforehand, and aren't among this design's timed runs.", "check_against_measurements": {"summary": "The work of adhesion was compared with published wetting, mostly read at second hand (Samsonov 1980, Xiao 1996, Nicholas 1998, Frage 2002, and others). Nearly all is of liquid drops, whose works were divided by 0.78, the median ratio of the liquids' measured tensions to the calculated surface energies. Only six pairs on these crystals were scored, too few for a verdict. Changes between Ag, Cu, Co and Ni on TiN were 0.89 J/m² off, against 1.68 for predicting none. The one change of substrate was 2.7 J/m² off, against a single doubtful angle for Co on ZrN, so the least change is supported only for a change of metal. On TiN and TiC, Ag, Cu, Co and Sn came out 0.5 to 1.2 J/m² too high. Pairs that reacted in the laboratory or were disputed were left out, though some are allowed here, such as Co on TiC. The angle was not scored, and the height is unchecked. Those six are all on the rock salt structure. Two that were found later, Cu on Mo₂C and Ag on Ti₂SnC, were missed by 0.1 and 0.2 J/m². The second was calculated to wet fully, so its value is just twice silver's surface energy. The other structures are unchecked, as are films of Sb, Bi and compounds.", "properties": {"work of adhesion": {"bar": "missed, with an error in a change of 1.30 J/m² where at most 0.45 was allowed, on 4 independent changes where 8 were needed", "least_change_taken_as_resolved": "1.5 J/m²"}}}, "warnings": ["This face's ending names its highest atoms, or an ionic crystal's highest cation, which needn't make up its whole outer plane."], "caution": "Some of these results are doubtful; see the notes after them.", "work_of_adhesion_J_per_m2": 1.03, "work_to_part_J_per_m2": 2.77, "work_to_part_before_sides_relax_J_per_m2": 3.08, "work_to_part_by_PET_MAD_J_per_m2": 2.59, "given_back_as_sides_relax_J_per_m2": {"film": 0.16, "ceramic": 0.15}, "contact_angle_degrees": 0, "metal_surface_energy_J_per_m2": 0.52, "ceramic_surface_energy_mean_of_both_faces_J_per_m2": 3.75, "first_layer_above_highest_ceramic_atom_angstrom": 2.08, "first_layer_to_nearest_ceramic_atom": {"In–N": {"least_angstrom": 3.07, "mean_angstrom": 3.57, "film_atoms": 11, "film_atoms_near_the_least": 2, "near_means_within_angstrom": 0.35}, "In–Ta": {"least_angstrom": 2.91, "mean_angstrom": 2.99, "film_atoms": 11, "film_atoms_near_the_least": 11, "near_means_within_angstrom": 0.35}}, "in_the_top_angstrom_of_a_cell_of_the_bare_face": "1 Ta and 1 N", "area_angstrom2": 102.6, "film_principal_strains": [-0.0043, -0.0141], "angle_as_laid_between_film_shortest_in_plane_bond_and_face_shortest_repeat_degrees": 90.0, "k_mesh": [5, 2, 1], "crystals": ["TaN is indexed in P-6m2, with a = 2.930 Å, c = 2.880 Å, as DFT relaxed it. It started from the Crystallography Open Database's entry 1538016, which PET-MAD relaxed first."], "structure_relaxed_by_PET_MAD": {"cell_angstrom": [[-2.629, -5.237, 0.0], [14.329, -10.473, 0.0], [0.0, 0.0, 29.699]], "elements": ["N", "N", "N", "N", "N", "N", "Ta", "Ta", "Ta", "Ta", "Ta", "Ta", "N", "N", "N", "N", "N", "N", "Ta", "Ta", "Ta", "Ta", "Ta", "Ta", "N", "N", "N", "N", "N", "N", "Ta", "Ta", "Ta", "Ta", "Ta", "Ta", "N", "N", "N", "N", "N", "N", "Ta", "Ta", "Ta", "Ta", "Ta", "Ta", "N", "N", "N", "N", "N", "N", "Ta", "Ta", "Ta", "Ta", "Ta", "Ta", "N", "N", "N", "N", "N", "N", "Ta", "Ta", "Ta", "Ta", "Ta", "Ta", "N", "N", "N", "N", "N", "N", "Ta", "Ta", "Ta", "Ta", "Ta", "Ta", "In", "In", "In", "In", "In", "In", "In", "In", "In", "In", "In", "In", "In", "In", "In", "In", "In", "In", "In", "In", "In", "In", "In", "In", "In", "In", "In", "In", "In", "In", "In", "In", "In", "In", "In", "In", "In", "In", "In", "In", "In", "In", "In", "In"], "positions_angstrom": [[2.752, -6.3, 5.5], [11.866, -14.154, 5.5], [4.067, -3.681, 5.5], [13.181, -11.536, 5.5], [7.967, -8.918, 5.5], [6.652, -11.536, 5.5], [6.448, -9.795, 6.269], [1.234, -7.176, 6.269], [7.763, -7.176, 6.269], [2.548, -4.558, 6.269], [11.663, -12.413, 6.269], [12.977, -9.795, 6.269], [5.892, -6.237, 6.782], [0.678, -3.619, 6.782], [4.577, -8.855, 6.782], [-0.637, -6.237, 6.782], [11.107, -8.855, 6.782], [9.792, -11.474, 6.782], [3.973, -6.913, 7.394], [-1.241, -4.294, 7.394], [5.288, -4.294, 7.394], [0.074, -1.676, 7.394], [9.188, -9.531, 7.394], [7.873, -12.149, 7.394], [7.186, -8.526, 8.01], [1.972, -5.908, 8.01], [5.872, -11.144, 8.01], [3.287, -3.289, 8.01], [12.401, -11.144, 8.01], [11.086, -13.762, 8.01], [5.247, -9.192, 8.775], [0.033, -6.573, 8.775], [6.562, -6.573, 8.775], [1.347, -3.955, 8.775], [10.462, -11.81, 8.775], [11.776, -9.192, 8.775], [4.624, -5.6, 9.154], [-0.591, -2.982, 9.154], [3.309, -8.218, 9.154], [-1.906, -5.6, 9.154], [9.838, -8.218, 9.154], [8.523, -10.837, 9.154], [7.896, -8.882, 10.014], [2.68, -6.262, 10.009], [6.581, -11.5, 10.014], [3.994, -3.644, 10.012], [13.11, -11.499, 10.012], [11.797, -14.119, 10.006], [5.959, -7.911, 10.463], [0.732, -5.287, 10.456], [4.643, -10.528, 10.465], [2.055, -2.672, 10.481], [11.166, -10.525, 10.464], [9.847, -13.141, 10.443], [3.999, -8.567, 11.262], [-1.224, -5.942, 11.279], [5.314, -5.946, 11.262], [0.091, -3.326, 11.279], [9.212, -11.181, 11.258], [10.526, -8.566, 11.258], [8.582, -7.588, 11.713], [3.356, -4.966, 11.7], [7.267, -10.207, 11.713], [2.043, -7.582, 11.699], [13.785, -10.2, 11.694], [12.47, -12.819, 11.694], [6.616, -8.24, 12.563], [1.395, -5.62, 12.535], [5.302, -10.86, 12.567], [2.705, -2.996, 12.576], [11.821, -10.853, 12.561], [10.514, -13.475, 12.513], [4.685, -7.271, 12.797], [-0.521, -4.656, 12.846], [5.986, -4.646, 12.822], [0.79, -2.036, 12.844], [9.927, -9.902, 12.853], [8.607, -12.518, 12.808], [2.815, -7.971, 13.738], [-2.427, -5.33, 13.778], [4.125, -5.351, 13.738], [-1.118, -2.721, 13.777], [8.062, -10.61, 13.761], [9.38, -7.988, 13.759], [4.266, -7.054, 16.241], [3.712, -3.51, 15.961], [1.624, -5.755, 15.475], [5.705, -9.46, 15.236], [7.064, -6.791, 15.235], [8.722, -9.306, 16.346], [10.682, -7.005, 16.261], [12.396, -11.159, 15.76], [10.635, -13.556, 15.456], [1.008, -2.136, 15.949], [13.381, -14.901, 16.212], [1.535, -5.646, 18.583], [1.618, -2.404, 18.876], [-1.4, -4.188, 19.011], [4.437, -7.087, 19.044], [1.883, -9.095, 18.806], [7.112, -8.557, 18.792], [4.504, -10.489, 17.972], [10.215, -10.066, 18.848], [7.089, -11.84, 18.98], [13.015, -11.428, 18.7], [10.12, -13.284, 18.563], [0.837, -7.243, 21.499], [0.73, -3.911, 21.499], [-2.007, -5.815, 21.499], [3.682, -8.672, 21.499], [3.574, -5.339, 21.499], [6.526, -10.1, 21.499], [6.418, -6.767, 21.499], [9.37, -11.528, 21.499], [9.263, -8.195, 21.499], [12.214, -12.956, 21.499], [9.478, -14.86, 21.499], [2.783, -6.915, 24.198], [2.675, -3.583, 24.198], [-0.061, -5.487, 24.198], [5.627, -8.343, 24.198], [5.52, -5.011, 24.198], [8.471, -9.771, 24.198], [5.734, -11.676, 24.198], [11.316, -11.2, 24.198], [8.579, -13.104, 24.198], [-0.169, -2.154, 24.198], [11.423, -14.532, 24.198]]}, "structure_relaxed_by_DFT": {"cell_angstrom": [[-2.629, -5.237, 0.0], [14.329, -10.473, 0.0], [0.0, 0.0, 29.699]], "elements": ["N", "N", "N", "N", "N", "N", "Ta", "Ta", "Ta", "Ta", "Ta", "Ta", "N", "N", "N", "N", "N", "N", "Ta", "Ta", "Ta", "Ta", "Ta", "Ta", "N", "N", "N", "N", "N", "N", "Ta", "Ta", "Ta", "Ta", "Ta", "Ta", "N", "N", "N", "N", "N", "N", "Ta", "Ta", "Ta", "Ta", "Ta", "Ta", "N", "N", "N", "N", "N", "N", "Ta", "Ta", "Ta", "Ta", "Ta", "Ta", "N", "N", "N", "N", "N", "N", "Ta", "Ta", "Ta", "Ta", "Ta", "Ta", "N", "N", "N", "N", "N", "N", "Ta", "Ta", "Ta", "Ta", "Ta", "Ta", "In", "In", "In", "In", "In", "In", "In", "In", "In", "In", "In", "In", "In", "In", "In", "In", "In", "In", "In", "In", "In", "In", "In", "In", "In", "In", "In", "In", "In", "In", "In", "In", "In", "In", "In", "In", "In", "In", "In", "In", "In", "In", "In", "In"], "positions_angstrom": [[2.752, -6.3, 5.5], [11.866, -14.154, 5.5], [4.067, -3.681, 5.5], [13.181, -11.536, 5.5], [7.967, -8.918, 5.5], [6.652, -11.536, 5.5], [6.448, -9.795, 6.269], [1.234, -7.176, 6.269], [7.763, -7.176, 6.269], [2.548, -4.558, 6.269], [11.663, -12.413, 6.269], [12.977, -9.795, 6.269], [5.892, -6.237, 6.782], [0.678, -3.619, 6.782], [4.577, -8.855, 6.782], [-0.637, -6.237, 6.782], [11.107, -8.855, 6.782], [9.792, -11.474, 6.782], [3.973, -6.913, 7.394], [-1.241, -4.294, 7.394], [5.288, -4.294, 7.394], [0.074, -1.676, 7.394], [9.188, -9.531, 7.394], [7.873, -12.149, 7.394], [7.186, -8.526, 8.01], [1.972, -5.908, 8.01], [5.872, -11.144, 8.01], [3.287, -3.289, 8.01], [12.401, -11.144, 8.01], [11.086, -13.762, 8.01], [5.247, -9.192, 8.775], [0.033, -6.573, 8.775], [6.562, -6.573, 8.775], [1.347, -3.955, 8.775], [10.462, -11.81, 8.775], [11.776, -9.192, 8.775], [4.624, -5.6, 9.154], [-0.591, -2.982, 9.154], [3.309, -8.218, 9.154], [-1.906, -5.6, 9.154], [9.838, -8.218, 9.154], [8.523, -10.837, 9.154], [7.897, -8.883, 10.01], [2.681, -6.263, 9.999], [6.581, -11.501, 10.011], [3.993, -3.644, 10.002], [13.114, -11.501, 10.001], [11.8, -14.12, 9.997], [5.96, -7.91, 10.454], [0.732, -5.284, 10.444], [4.643, -10.527, 10.458], [2.058, -2.671, 10.462], [11.176, -10.528, 10.456], [9.85, -13.141, 10.436], [3.996, -8.563, 11.235], [-1.222, -5.94, 11.246], [5.312, -5.944, 11.236], [0.093, -3.322, 11.247], [9.211, -11.181, 11.237], [10.526, -8.564, 11.238], [8.586, -7.591, 11.722], [3.362, -4.965, 11.688], [7.272, -10.207, 11.721], [2.048, -7.582, 11.689], [13.792, -10.201, 11.686], [12.479, -12.817, 11.685], [6.606, -8.236, 12.554], [1.403, -5.619, 12.532], [5.293, -10.852, 12.565], [2.71, -2.996, 12.563], [11.824, -10.852, 12.549], [10.519, -13.474, 12.515], [4.679, -7.266, 12.789], [-0.516, -4.653, 12.824], [5.971, -4.635, 12.798], [0.797, -2.034, 12.827], [9.936, -9.906, 12.843], [8.615, -12.523, 12.806], [2.824, -7.964, 13.71], [-2.396, -5.319, 13.745], [4.129, -5.349, 13.712], [-1.103, -2.725, 13.745], [8.071, -10.62, 13.735], [9.388, -7.987, 13.735], [4.268, -7.05, 16.198], [3.795, -3.527, 15.962], [1.632, -5.718, 15.467], [5.739, -9.473, 15.26], [7.069, -6.796, 15.25], [8.703, -9.291, 16.323], [10.699, -7.014, 16.242], [12.527, -11.18, 15.822], [10.666, -13.519, 15.467], [1.111, -2.156, 15.879], [13.403, -14.886, 16.195], [1.567, -5.612, 18.552], [1.626, -2.357, 18.834], [-1.346, -4.13, 18.992], [4.449, -7.054, 19.022], [1.86, -9.03, 18.867], [7.121, -8.494, 18.791], [4.503, -10.434, 18.018], [10.225, -10.033, 18.813], [7.116, -11.808, 18.964], [13.034, -11.346, 18.787], [10.158, -13.229, 18.568], [0.808, -7.267, 21.502], [0.701, -3.935, 21.502], [-2.036, -5.839, 21.502], [3.652, -8.695, 21.502], [3.545, -5.363, 21.502], [6.497, -10.123, 21.502], [6.389, -6.791, 21.502], [9.341, -11.552, 21.502], [9.234, -8.219, 21.502], [12.185, -12.98, 21.502], [9.448, -14.884, 21.502], [2.754, -6.939, 24.201], [2.646, -3.606, 24.201], [-0.09, -5.511, 24.201], [5.598, -8.367, 24.201], [5.491, -5.034, 24.201], [8.442, -9.795, 24.201], [5.705, -11.699, 24.201], [11.286, -11.223, 24.201], [8.55, -13.127, 24.201], [-0.198, -2.178, 24.201], [11.394, -14.556, 24.201]]}, "work_of_adhesion_is_capped": "The calculated work to part is larger than the metal's own work of cohesion, so the work of adhesion is the latter. The work to part is the interface's, and a margin of under about 0.1 J/m² doesn't settle which would break first.", "notes_on_the_results": {"warnings": ["The first layer's atoms have moved sideways against one another by 0.9 Å in rms, so that layer has turned or rearranged under the rest of the film, and the results are for that structure. In PET-MAD this placing takes 2.59 J/m² to part, against a median of 2.54 for all 16."]}, "run_times": ["search of a film's placings with PET-MAD (128 atoms): 168 s on 16 vCPUs (AMD EPYC).", "r²SCAN+rVV10 relaxation of a slab, 5 runs (44 to 128 atoms): 99 to 442 s each on 16 vCPUs (AMD EPYC, Intel Xeon)."]}